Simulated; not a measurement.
{"title": "First ligand exchange, on hydroxylated anatase TiO₂(001), with 4.7 terminal OH per nm²: HfCl₄ binds at O–H and loses Cl as HCl", "sort": "first ligand exchange", "process": "Steps of this sort occur in a precursor's half-cycle of atomic layer deposition. These molecules and this surface are one of many combinations that were calculated for comparison, and need not be a working process.", "equation": "O–H* + HfCl₄ → O–HfCl₃* + HCl", "notation": "A star marks what is bound to the surface.", "surface": "hydroxylated anatase TiO₂(001), with 4.7 terminal OH per nm²", "molecules": ["HfCl₄, hafnium tetrachloride", "HCl, hydrogen chloride"], "series": [{"series": "on several surfaces: HfCl₄ binds at X–H and loses Cl as HCl", "what_changes": "the surface", "here": "hydroxylated anatase TiO₂(001), with 4.7 terminal OH per nm²"}, {"series": "on hydroxylated anatase TiO₂(001), with 4.7 terminal OH per nm²: MCl₄ binds at O–H and loses Cl as HCl", "what_changes": "the central atom M", "here": "Hf"}, {"series": "on hydroxylated anatase TiO₂(001), with 4.7 terminal OH per nm²: HfL₄ binds at O–H and loses L as HL", "what_changes": "the ligand L", "here": "Cl"}], "method": {"slab": "The slab was cut from the bulk crystal, with 4 trilayers, of which the lowest 2 are held. Split water has opened every third row of its Ti–O–Ti bridges, at places that were sought with the learned potential PET-MAD and ranked in r²SCAN+rVV10. Its back has the same ending, which is held too. The cell has r²SCAN+rVV10's own lattice constants. The spacing of the opened rows is this cell's, and the slab leaves out the real clean face's reconstruction. One OH in six gives no hydrogen bond. For this record DFT relaxed all but the 63 held atoms of the slab's 126 (Ti₃₆H₁₂O₇₈), in a periodic cell of 11.33 by 11.33 Å at 90° (1.28 nm²) that is 27.5 Å high.", "dft": "Plane-wave PAW DFT in our DFT code, with a cutoff of 540 eV (around which the plane waves fade out), a 2×2 mesh of k-points shifted from Γ by 0.5 and 0.5 of a step, Gaussian smearing of 0.01 eV and a dipole correction. Each gas is one molecule in a box, at the same cutoff. Structures were converged on r²SCAN+rVV10's own forces, to 0.03 eV/Å unless a doubt says otherwise, by our optimiser, in which a learned potential only chooses the next point. Each energy is then a single point with a search for lower electronic states, magnetic ones included. The values in HSE06-D3(BJ), rev-vdW-DF2, RPBE and ωB97M-V are such single points on r²SCAN+rVV10's structures, and not those methods' own minima or saddles. RPBE has no dispersion term, so can put a state that dispersion binds, as it does a large adsorbed molecule, far too high.", "search": "Paths were searched with the potential PET-MAD (PET-MAD-S 1.6, learned from r²SCAN without spin), with D3(BJ) added. From 26 choices of reacting atoms it relaxed 253 poses with the bonds half made, tried to climb from 34 of them to saddles, and drove the bonds from 20 other starts, and found 19 paths, repeats included. The choices were of these sorts: at an OH bonded to one Ti, with that group's own hydrogen; at an OH bonded to one Ti, with the proton of a neighbour, an OH bonded to one Ti; at an OH bonded to one Ti, with that group's own hydrogen, from a start that also touches an OH bonded to one Ti; at an OH bonded to one Ti, with that group's own hydrogen, from a start that also touches an O atom bonded to three Ti. A second learned potential made 177 further searches for saddles and relaxed 200 poses of the adsorbed gas. 7 of the lowest paths were then tried in DFT. The record gives one that runs downhill from the gas if there is one, and otherwise the lowest, preferring those without side reactions. Each saddle has a negative curvature in DFT, and was followed down on both sides. A lower path, or another reaction altogether, may exist. Any barrier between the gas and the path's start wasn't searched for in DFT.", "zero_point_terms": "They are harmonic, from the vibrations of 11 atoms at and around the reacting bonds, with all the others held. Each is for r²SCAN+rVV10's own states, and needn't suit a method whose value is between others.", "warnings": "The optimiser's points go through the program's interface for dynamics, which can warn of a trajectory's energy whenever the search jumps to an unrelated structure. A real change of electronic state at a given structure shows against its single point, and is then listed as a doubt."}, "known_errors": ["This sort of step missed our check against measurements. Against 4 measured apparent activation energies, of silanes with silica's OH and of water with Al–CH₃, with zero-point terms added, r²SCAN+rVV10 was off by 0.27 eV on average (31% of their mean size), and too low in 2. On the same structures the error was 0.26 eV (30%) in HSE06-D3(BJ), 0.28 eV (33%) in rev-vdW-DF2, 0.48 eV (56%) in RPBE. Of 5 differences over 0.3 eV between those cases, r²SCAN+rVV10 had the right sign in 3, and was off by 0.45 eV (55%) on average. One reference was measured in supercritical CO₂, and one is our slope through two measured rates. No barrier of a metal precursor, or on a nitride, was checked. As a rough test of energies, one molecule's ligand exchanges in r²SCAN+rVV10 released this share of a whole cycle's measured heat, which includes the film's condensation: 72% for Al₂O₃.", "In 97 random steps of this kind, searched with one potential, a second search with twice the tries found a path more than 0.1 eV lower, or one with no barrier, in 16, where barriers averaged 0.9 eV. Three slower ones hadn't ended, and neither search can find a mechanism that wasn't among its routes.", "On our structures, mostly of non-metals, VASP's single points repeated 133 of r²SCAN+rVV10's barriers to 0.008 eV on average (1% of their mean size), and 159 reaction energies to 0.012 eV (1%). A finer k-mesh moved such values by under 0.01 eV on average (under 1%), and by 0.17 eV at most.", "Energies are electronic ones, extrapolated to no smearing, with no zero-point, thermal or entropy terms and no spin–orbit coupling. They hold for this slab and coverage, and the slab's size wasn't varied for this case."], "doubts": ["Some of these results are doubtful; see the notes after them."], "reacting_bonds": {"site_and_mechanism": "at an OH bonded to one Ti, with that group's own hydrogen, from a start that also touches an OH bonded to one Ti", "bonds_to_form": ["H121–Cl128", "Hf127–O116"], "bonds_to_break": ["O116–H121"], "pairs_that_the_search_drew_together": ["Hf127–O123"], "bonds_free_to_break_or_stay": ["Hf127–Cl128"]}, "outcome": "One saddle was found on the path.", "values": [{"quantity": "barrier"}, {"quantity": "saddle's energy from the gas"}, {"quantity": "reverse barrier"}, {"quantity": "largest rise", "definition": "Each method's own largest rise from one state to a later one, between the reactants and the products, among the states that it calculated. In r²SCAN+rVV10 it's from the adsorbed complex to the saddle.", "eV": {"r²SCAN+rVV10": 1.13, "HSE06-D3(BJ)": 0.96, "rev-vdW-DF2": 0.74, "RPBE": 1.08, "ωB97M-V": 1.4}, "agreement": "The slab's 4 methods with dispersion span 0.66 eV, or 58% of r²SCAN+rVV10's value.", "zero_point_term_to_add_eV": {"r²SCAN+rVV10": -0.16}}, {"quantity": "adsorption energy", "definition": "The energy of the adsorbed complex less that of the reactants apart. It's negative where the gas binds, before it reacts. Places near the reacting sites were searched, and DFT also began from the lowest pose of a separate search over the whole face.", "eV": {"r²SCAN+rVV10": -1.84, "HSE06-D3(BJ)": -1.78, "rev-vdW-DF2": -1.2, "RPBE": 1.08, "ωB97M-V": -2.0}, "agreement": "The slab's 4 methods with dispersion agree on the sign, and span 0.80 eV, or 43% of r²SCAN+rVV10's value. RPBE, without dispersion, has the opposite sign to r²SCAN+rVV10.", "zero_point_term_to_add_eV": {"r²SCAN+rVV10": 0.09}}, {"quantity": "reaction energy", "definition": "The energy of the products apart less that of the reactants apart. It's negative where the step releases energy. The surface after was relaxed from this path's end, and may not be in its lowest form.", "eV": {"r²SCAN+rVV10": -0.75, "HSE06-D3(BJ)": -0.91, "rev-vdW-DF2": -0.57, "RPBE": 0.17, "ωB97M-V": -0.85}, "agreement": "The slab's 4 methods with dispersion agree on the sign, and span 0.34 eV, or 45% of r²SCAN+rVV10's value. RPBE, without dispersion, has the opposite sign to r²SCAN+rVV10.", "zero_point_term_to_add_eV": {"r²SCAN+rVV10": -0.08}}, {"quantity": "reaction energy before anything leaves", "definition": "The energy of the path's end less that of the reactants apart.", "eV": {"r²SCAN+rVV10": -1.1, "HSE06-D3(BJ)": -1.28, "rev-vdW-DF2": -0.86, "RPBE": 0.26, "ωB97M-V": -1.17}, "agreement": "The slab's 4 methods with dispersion agree on the sign, and span 0.42 eV, or 38% of r²SCAN+rVV10's value. RPBE, without dispersion, has the opposite sign to r²SCAN+rVV10.", "zero_point_term_to_add_eV": {"r²SCAN+rVV10": -0.03}}, {"quantity": "desorption energy of what leaves", "definition": "The energy of the products apart less that of the path's end. It includes the surface's relaxation afterwards, and no barrier to it was searched for.", "eV": {"r²SCAN+rVV10": 0.35, "HSE06-D3(BJ)": 0.37, "rev-vdW-DF2": 0.3, "RPBE": -0.09, "ωB97M-V": 0.33}, "agreement": "The slab's 4 methods with dispersion agree on the sign, and span 0.07 eV, or 20% of r²SCAN+rVV10's value. RPBE, without dispersion, has the opposite sign to r²SCAN+rVV10.", "zero_point_term_to_add_eV": {"r²SCAN+rVV10": -0.05}}], "notes": ["A separate search over sites and conformers found no product of this equation alone that lies more than 0.05 eV below this path's."], "states": {"about": "All of these are r²SCAN+rVV10's, unless a key names another method. An atom's number is its place in the cell, and a bonded neighbour is any atom within about 1.3 times the sum of the covalent radii, which at a saddle can be a mere contact. Energies count from the surface before the step, with any arriving gas far away. An imaginary wavenumber is from DFT's curvature along a direction that the optimiser's model gave, so its size is a lower limit. Stiff vibrations are the harmonic ones above 1300 cm⁻¹, of the atoms around the reacting bonds alone. A slab's gap and edges are those of the whole thin slab at its k-points, surface states and underside included, so they aren't the material's own. Those points omit Γ, so they can overstate even the slab's gap, and serve only to compare states. Where a molecule has no bound empty level, its LUMO is a state of its box. The dipole is the whole cell's, and is positive where its positive end is on top.", "in_order": [{"state": "the surface before the step", "is": "a minimum", "lengths_Å": {"O116–H121": 1.0}, "stiff_vibrations_per_cm": [2999, 3817], "bonded_neighbours_Å": {"O116": "H121 1.00, Ti105 1.77", "H121": "O116 1.00", "O123": "H126 0.96, Ti106 1.85"}, "bader_charges_e": {"O116": -1.17, "H121": 0.66, "O123": -1.17}, "gap_eV": {"r²SCAN+rVV10": 3.1, "HSE06-D3(BJ)": 4.25}, "band_edges_from_the_vacuum_eV": {"r²SCAN+rVV10": {"highest_filled": -8.0, "lowest_empty": -4.9}, "HSE06-D3(BJ)": {"highest_filled": -8.79, "lowest_empty": -4.54}}, "dipole_e_Å": 0.01}, {"state": "the arriving gas", "is": "a molecule of HfCl₄", "lengths_Å": {"Hf127–Cl128": 2.3}, "bonded_neighbours_Å": {"Hf127": "Cl129 2.30, Cl128 2.30, Cl130 2.30, Cl131 2.30", "Cl128": "Hf127 2.30"}, "bader_charges_e": {"Hf127": 2.39, "Cl128": -0.6}, "homo_lumo_gap_eV": {"r²SCAN+rVV10": 5.88, "HSE06-D3(BJ)": 6.82}}, {"state": "the adsorbed complex", "is": "a minimum off the path, the lowest that was found with the gas whole, which may lie at another site", "energy_eV": -1.84, "lengths_Å": {"Hf127–Cl128": 2.39, "Hf127–O116": 2.09, "Hf127–O112": 2.16}, "stiff_vibrations_per_cm": [3671, 3817], "bonded_neighbours_Å": {"O112": "Ti108 1.88, Ti101 2.06, Hf127 2.16", "O116": "H121 0.96, Ti105 2.02, Hf127 2.09", "Hf127": "O116 2.09, O112 2.16, O113 2.19, Cl128 2.39, Cl130 2.55, Cl131 2.63, Cl129 2.63", "Cl128": "Hf127 2.39"}, "bader_charges_e": {"O112": -1.23, "O116": -1.24, "Hf127": 2.6, "Cl128": -0.64, "sum over the atoms from the gas": 0.02}, "gap_eV": {"r²SCAN+rVV10": 2.2, "HSE06-D3(BJ)": 3.19}, "dipole_e_Å": -0.32}, {"state": "the path's start", "is": "a minimum", "energy_eV": -1.22, "lengths_Å": {"H121–Cl128": 3.01, "Hf127–O116": 2.21, "O116–H121": 0.97, "Hf127–O123": 2.12, "Hf127–Cl128": 2.44}, "stiff_vibrations_per_cm": [3140, 3713], "bonded_neighbours_Å": {"O116": "H121 0.97, Ti105 1.92, Hf127 2.21", "H121": "O116 0.97", "O123": "H126 0.99, Ti106 2.00, Hf127 2.12", "Hf127": "O123 2.12, O116 2.21, Cl130 2.34, Cl131 2.39, Cl128 2.44, Cl129 2.51", "Cl128": "Hf127 2.44"}, "bader_charges_e": {"O116": -1.23, "H121": 0.61, "O123": -1.28, "Hf127": 2.56, "Cl128": -0.67, "sum over the atoms from the gas": -0.01}, "gap_eV": {"r²SCAN+rVV10": 2.16, "HSE06-D3(BJ)": 3.12}, "dipole_e_Å": -0.62, "other_bonds_since_the_reactants": "Ti106–Cl129 formed"}, {"state": "the saddle", "is": "a saddle", "energy_eV": -0.71, "lengths_Å": {"H121–Cl128": 1.57, "Hf127–O116": 2.09, "O116–H121": 1.19, "Hf127–O123": 2.16, "Hf127–Cl128": 3.28}, "angles_deg": {"O116–H121–Cl128": 163, "Hf127–Cl128–H121": 46, "H121–O116–Hf127": 93, "Cl128–Hf127–O116": 56}, "imaginary_wavenumber_per_cm": 137, "stiff_vibrations_per_cm": [3101], "bonded_neighbours_Å": {"O116": "H121 1.19, Ti105 1.85, Hf127 2.09", "H121": "O116 1.19, Cl128 1.57", "O123": "H126 1.00, Ti106 1.92, Hf127 2.16", "Hf127": "O116 2.09, O123 2.16, Cl130 2.31, Cl129 2.35, Cl131 2.38", "Cl128": "H121 1.57"}, "bader_charges_e": {"O116": -1.22, "H121": 0.53, "O123": -1.27, "Hf127": 2.54, "Cl128": -0.62}, "gap_eV": {"r²SCAN+rVV10": 2.17, "HSE06-D3(BJ)": 3.11}, "dipole_e_Å": -0.69}, {"state": "the path's end", "is": "a minimum", "energy_eV": -1.1, "lengths_Å": {"H121–Cl128": 1.3, "Hf127–O116": 1.97, "O116–H121": 3.03, "Hf127–O123": 2.18, "Hf127–Cl128": 4.18}, "stiff_vibrations_per_cm": [2628, 3196], "bonded_neighbours_Å": {"O116": "Ti105 1.75, Hf127 1.97", "H121": "Cl128 1.30", "O123": "H126 0.99, Ti106 1.90, Hf127 2.18", "Hf127": "O116 1.97, O123 2.18, Cl130 2.33, Cl129 2.35, Cl131 2.39", "Cl128": "H121 1.30"}, "bader_charges_e": {"O116": -1.15, "H121": 0.36, "O123": -1.26, "Hf127": 2.54, "Cl128": -0.37}, "gap_eV": {"r²SCAN+rVV10": 2.54, "HSE06-D3(BJ)": 3.51}, "dipole_e_Å": -0.52}, {"state": "the surface after the step", "is": "a minimum", "lengths_Å": {"Hf127–O116": 1.95, "Hf127–O123": 2.18}, "stiff_vibrations_per_cm": [3193], "bonded_neighbours_Å": {"O116": "Ti105 1.77, Hf127 1.95", "O123": "H126 0.99, Ti106 1.91, Hf127 2.18", "Hf127": "O116 1.95, O123 2.18, Cl130 2.34, Cl129 2.35, Cl131 2.39"}, "bader_charges_e": {"O116": -1.16, "O123": -1.26, "Hf127": 2.55}, "gap_eV": {"r²SCAN+rVV10": 2.58, "HSE06-D3(BJ)": 3.55}, "band_edges_from_the_vacuum_eV": {"r²SCAN+rVV10": {"highest_filled": -8.05, "lowest_empty": -5.48}, "HSE06-D3(BJ)": {"highest_filled": -8.68, "lowest_empty": -5.13}}, "dipole_e_Å": -0.4}, {"state": "the leaving gas", "is": "a molecule of HCl", "lengths_Å": {"H121–Cl128": 1.28}, "stiff_vibrations_per_cm": [2970], "bonded_neighbours_Å": {"H121": "Cl128 1.28", "Cl128": "H121 1.28"}, "bader_charges_e": {"H121": 0.29, "Cl128": -0.29}, "homo_lumo_gap_eV": {"r²SCAN+rVV10": 7.77, "HSE06-D3(BJ)": 8.29}}]}, "structures": {"about": "Positions in Å of the reacting groups and the atoms that hold them, with the vacuum along +z. The slab is periodic in its plane, so two bonded atoms may be printed a cell apart. The minima and saddles are r²SCAN+rVV10's.", "the path's start": "Ti105 0.00 6.04 15.50; Ti106 -0.03 1.51 15.60; O116 -0.31 5.21 17.20; H121 -0.67 5.88 17.80; O123 0.88 2.99 16.59; H126 1.87 2.90 16.52; Hf127 0.30 3.56 18.55; Cl128 1.90 5.27 19.24; Cl129 -1.29 1.77 17.82; Cl130 1.55 1.95 19.70; Cl131 -1.50 4.42 19.86", "the saddle": "Ti105 -0.01 6.05 15.51; Ti106 0.00 1.42 15.47; O116 -0.01 5.18 17.14; H121 0.69 5.83 17.86; O123 0.68 2.69 16.74; H126 1.68 2.72 16.72; Hf127 -0.15 3.61 18.51; Cl128 1.71 6.28 18.96; Cl129 -1.54 1.72 18.41; Cl130 1.55 2.90 19.90; Cl131 -1.75 4.90 19.71", "the path's end": "Ti105 -0.02 6.06 15.51; Ti106 0.03 1.39 15.48; O116 -0.15 4.95 16.86; H121 1.04 7.60 17.74; O123 0.66 2.46 16.92; H126 1.65 2.53 16.92; Hf127 -0.24 3.76 18.43; Cl128 1.80 7.39 18.78; Cl129 -1.60 1.88 18.79; Cl130 1.73 3.77 19.66; Cl131 -1.67 5.30 19.55"}, "notes_on_the_results": {"doubts": ["The path's start lies 0.63 eV above the adsorbed complex. No path up to it was converged, so a higher saddle may lie there. Or a much easier way may start from that complex.", "Another proposed path, which might be lower, came to nothing in DFT. It reacted in another way first."]}, "run_times": ["search for the step's paths with the learned potential PET-MAD and D3(BJ) (131 atoms): 4,385 s on 16 vCPUs (Intel Xeon).", "first guesses at the step's saddles with the learned potential PET-MAD and D3(BJ) (131 atoms): 654 s on 16 vCPUs (AMD EPYC).", "searches for saddles and their ends with a learned potential, and not DFT, 3 runs (131 atoms): 30 to 276 s each on one shared H100.", "turning groups about their bonds, with no energies: 3 s on 4 vCPUs (AMD EPYC).", "relaxations with a learned potential, and not DFT, 2 runs (129 to 131 atoms): 31 to 41 s each on one shared H100.", "checks of the proposed structures with the learned potential PET-MAD and D3(BJ), 2 runs (131 atoms): 78 to 554 s each on 8 vCPUs (AMD EPYC, Intel Xeon).", "r²SCAN+rVV10 relaxation in our DFT code, with the learned potential PET-MAD choosing the steps, 12 runs (126 to 131 atoms): 74 to 295 s each on 16 vCPUs (AMD EPYC, AMD EPYC 9755, Intel Xeon).", "r²SCAN+rVV10 single point in our DFT code, with a search for lower electronic states, 15 runs (126 to 131 atoms): 214 to 616 s each on 16 vCPUs (AMD EPYC, AMD EPYC 9755, Intel Xeon).", "r²SCAN+rVV10 relaxation of a molecule in our DFT code, with the learned potential PET-MAD choosing the steps, 2 runs (2 to 5 atoms): 13 to 17 s each on 8 vCPUs (AMD EPYC).", "r²SCAN+rVV10 single point of a molecule in our DFT code, with a search for lower electronic states, 2 runs (2 to 5 atoms): 19 to 31 s each on 8 vCPUs (AMD EPYC).", "r²SCAN+rVV10 search for saddles and their ends in our DFT code, with the learned potential PET-MAD choosing the steps (131 atoms): 9,069 s on 16 vCPUs (AMD EPYC).", "search for the lowest product with the learned potential PET-MAD and D3(BJ) (131 atoms): 690 s on 16 vCPUs (Intel Xeon).", "relaxations with the learned potential PET-MAD and D3(BJ) (129 atoms): 172 s on 16 vCPUs (AMD EPYC).", "rev-vdW-DF2 single point of a molecule in our DFT code, with a search for lower electronic states, 2 runs (2 to 5 atoms): 12 to 22 s each on 8 vCPUs (AMD EPYC).", "RPBE single point of a molecule in our DFT code, with a search for lower electronic states, 2 runs (2 to 5 atoms): 8 to 13 s each on 8 vCPUs (AMD EPYC).", "HSE06-D3(BJ) single point of a molecule in our DFT code, with a search for lower electronic states, 2 runs (2 to 5 atoms): 17 to 24 s each on 8 vCPUs (AMD EPYC).", "ωB97M-V single point of a molecule in our DFT code, with a search for lower electronic states, 2 runs (2 to 5 atoms): 44 to 49 s each on 8 vCPUs (AMD EPYC).", "rev-vdW-DF2 single point in our DFT code, with a search for lower electronic states (126 atoms): 97 s on 16 vCPUs (AMD EPYC).", "RPBE single point in our DFT code, with a search for lower electronic states (126 atoms): 88 s on 16 vCPUs (AMD EPYC).", "HSE06-D3(BJ) single point in our DFT code, with a search for lower electronic states (126 atoms): 38 s on one H200.", "ωB97M-V single point in our DFT code, with a search for lower electronic states (126 atoms): 80 s on one H200.", "rev-vdW-DF2 single points on 5 structures in our DFT code, with a search for lower electronic states (131 atoms): 1,284 s on 16 vCPUs (AMD EPYC 9755).", "RPBE single points on 5 structures in our DFT code, with a search for lower electronic states (131 atoms): 1,322 s on 16 vCPUs (AMD EPYC 9755).", "HSE06-D3(BJ) single points on 5 structures in our DFT code, with a search for lower electronic states (131 atoms): 186 s on one H100.", "ωB97M-V single points on 5 structures in our DFT code, with a search for lower electronic states (131 atoms): 467 s on one H100.", "r²SCAN+rVV10 force constants by finite differences in our DFT code, 6 runs (126 to 131 atoms): 865 to 3,496 s each on 16 vCPUs (AMD EPYC, AMD EPYC 9755, Intel Xeon).", "r²SCAN+rVV10 force constants by finite differences in our DFT code, 2 runs (2 to 5 atoms): 25 to 82 s each on 8 vCPUs (AMD EPYC).", "search for paths from the adsorbed complex with the learned potential PET-MAD and D3(BJ) (131 atoms): 6,382 s on 8 vCPUs (AMD EPYC 9755)."]}